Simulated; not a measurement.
{"formula": "K2TiSi6O15", "space_group": "P-1", "property": "dielectric response", "method": {"name": "r²SCAN perturbation theory, at 0 K", "program": "dft", "known_error": "In our tests against measurements, in r²SCAN, electronic permittivities under 5, in transition metals' compounds, were typically 10% off (4 crystals), and static ones under 20 were 4% off (85, mostly measured at room temperature)."}, "notes": ["The indices and the reflectance, at normal incidence, hold well below the gap and above the vibrations, and the polarisability is by Clausius and Mossotti's relation. A single permittivity is a mean over directions, and the single index and the reflectance follow from the mean electronic permittivity. The principal indices are listed lowest first, and the birefringence is their spread.", "Tensors have x along a and y in the plane of a and b, and a Born tensor is that of the atom at its site's listed position, with a row for each direction of the field. An element's sites are numbered in the structure's order.", "The listed frequencies are harmonic, at Γ and transverse, with each degenerate set given once. Stability away from Γ wasn't calculated.", "The remaining notes are on the crystal's structure and ground state.", "In a wide-gap oxide of Ti, V, Nb, Ta, Mo or W, the gap in r²SCAN is typically 0 to 15% below the measured edge of absorption, by our tests."], "values": {"static_permittivity": 7.86, "electronic_permittivity": 2.7, "ionic_permittivity": 5.16, "refractive_index": 1.64, "principal_refractive_indices": [1.615, 1.648, 1.663], "birefringence": 0.049, "reflectance_below_the_gap": 0.059, "electronic_polarisability_Å3_per_formula_unit": 27.5, "static_permittivity_tensor": [[8.2, -0.03, -1.01], [-0.03, 7.75, 0.02], [-1.01, 0.02, 7.63]], "electronic_permittivity_tensor": [[2.61, 0.02, -0.01], [0.02, 2.73, -0.02], [-0.01, -0.02, 2.75]], "born_charges_e": [{"site": "K", "mean": 1.22, "tensor": [[1.33, -0.08, 0.05], [-0.07, 1.18, 0.03], [0.01, -0.01, 1.16]]}, {"site": "Ti", "mean": 5.09, "tensor": [[4.42, 0.31, -0.01], [-0.22, 5.35, 0.19], [-0.35, -0.21, 5.48]]}, {"site": "Si1", "mean": 3.4, "tensor": [[3.14, -0.66, 0.21], [-0.27, 3.29, -0.45], [-0.05, -0.16, 3.77]]}, {"site": "Si2", "mean": 3.28, "tensor": [[3.3, 0.59, -0.41], [0.46, 3.21, -0.16], [-0.46, -0.09, 3.33]]}, {"site": "Si3", "mean": 3.62, "tensor": [[3.37, -0.02, -0.11], [0.13, 4.02, 0.36], [0.62, 0.49, 3.48]]}, {"site": "O1", "mean": -1.92, "tensor": [[-1.66, 0.17, -0.77], [0.13, -1.42, 0.33], [-1.11, 0.37, -2.68]]}, {"site": "O2", "mean": -1.65, "tensor": [[-2.24, -0.02, -0.25], [-0.06, -1.37, 0.15], [-0.15, 0.17, -1.34]]}, {"site": "O3", "mean": -2.07, "tensor": [[-1.22, -0.03, 0.05], [-0.02, -2.76, -1.34], [0.02, -1.35, -2.22]]}, {"site": "O4", "mean": -1.95, "tensor": [[-1.47, 0.4, -0.44], [0.46, -1.85, 1.07], [-0.52, 1.08, -2.53]]}, {"site": "O5", "mean": -1.9, "tensor": [[-2.16, 1.03, 0.2], [0.95, -2.23, -0.11], [0.15, -0.13, -1.3]]}, {"site": "O6", "mean": -1.93, "tensor": [[-2.26, -0.77, 0.58], [-0.83, -1.74, 0.57], [0.73, 0.62, -1.79]]}, {"site": "O7", "mean": -1.82, "tensor": [[-1.39, 0.22, 0.34], [0.15, -1.51, -0.52], [0.34, -0.77, -2.57]]}, {"site": "O8", "mean": -1.79, "tensor": [[-1.78, -0.89, 0.17], [-0.84, -2.21, 0.13], [0.05, 0.07, -1.37]]}], "infrared_active_frequencies_cm-1": [77, 105, 117, 128, 137, 159, 193, 222, 233, 253, 276, 286, 309, 322, 334, 347, 381, 425, 425, 428, 470, 492, 509, 560, 649, 665, 754, 774, 961, 984, 994, 1008, 1027, 1073, 1119, 1162], "permittivity_that_each_adds": [0.95, 0.42, 0.29, 0.21, 0.0, 0.08, 0.03, 0.11, 0.21, 0.02, 0.02, 0.08, 0.16, 0.57, 0.08, 0.05, 0.2, 0.13, 0.08, 0.22, 0.09, 0.13, 0.1, 0.08, 0.02, 0.05, 0.0, 0.05, 0.21, 0.09, 0.12, 0.11, 0.13, 0.02, 0.02, 0.03], "other_optical_frequencies_cm-1": [74, 101, 109, 118, 124, 137, 169, 233, 233, 260, 271, 327, 338, 351, 379, 388, 407, 441, 460, 523, 531, 617, 630, 727, 798, 814, 971, 982, 1002, 1008, 1072, 1120, 1147], "highest_polar_longitudinal_frequency_cm-1": 1218}, "measured": ["Measured: refractive index 1.69 (davanite, at 589 nm, greatest principal value).", "Measured: refractive index 1.66 (davanite, at 589 nm, least principal value)."], "structure": {"cell": {"a": 6.917, "b": 7.28, "c": 7.494, "alpha": 99.28, "beta": 105.72, "gamma": 112.92}, "sites": [["K", "2i", 0.288, 0.7152, 0.8166], ["Ti", "1a", 0, 0, 0], ["Si", "2i", 0.1482, 0.8334, 0.3711], ["Si", "2i", 0.3049, 0.1899, 0.7444], ["Si", "2i", 0.3128, 0.495, 0.3124], ["O", "1h", 0.5, 0.5, 0.5], ["O", "2i", 0.116, 0.2613, 0.6453], ["O", "2i", 0.1152, 0.2685, 0.1906], ["O", "2i", 0.1724, 0.9116, 0.1888], ["O", "2i", 0.2053, 0.6394, 0.3917], ["O", "2i", 0.2644, 0.105, 0.9211], ["O", "2i", 0.3036, 0.0124, 0.5803], ["O", "2i", 0.448, 0.6067, 0.1798]], "relaxed_in": "r²SCAN", "starting_structure": "a measured one from the Crystallography Open Database"}, "ground_state": {"method": "r²SCAN", "program": "dft", "energy_above_hull_meV_per_atom": 0, "magnetic_order": "none"}, "notes_on_the_results": {"notes": ["Of the 5.16 that the ions add to the mean permittivity, 0.95 comes from the vibration at 77 cm⁻¹ (kinetic energy 78% K and 14% O), 0.57 from that at 322 cm⁻¹ (59% Ti and 38% O) and 0.42 from that at 105 cm⁻¹ (84% K). The polar vibrations' mean frequency, weighted by what each adds and taken over inverse squares, is 141 cm⁻¹.", "The lowest optical vibration's kinetic energy is 93% K, and the highest one's 84% O and 16% Si.", "The structure's symmetry forbids piezoelectricity."]}, "run_times": {"this_property": ["r²SCAN DFPT Γ-point phonons, permittivity and Born charges with their ground state (24 atoms, 36 k-points, further k-points of its own for the field's response): 99 s on 16 vCPUs (Intel Xeon)."]}}